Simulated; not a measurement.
{"formula": "CeNiB4", "space_group": "I4/mmm", "property": "magnetic ground state among collinear orders", "method": {"name": "r²SCAN", "program": "dft", "known_error": "On compounds of Ce, Yb and the actinides in our tests, it told rightly whether a magnet has a net moment or is an antiferromagnet in 29 of 41, and gave moments to 30 of 43 that have no magnetic order."}, "notes": ["r²SCAN leaves the 4f electron of trivalent Ce at the Fermi level, which can make an insulator a metal. A partly filled 4f shell has several states in r²SCAN, and a calculation can end in one that is up to 0.1 eV per atom above the lowest.", "This is the lowest state found from ten collinear starts."], "structure": {"cell": {"a": 7.599, "c": 8.573}, "sites": [["Ce", "4d", 0, 0.5, 0.25], ["Ce", "4e", 0, 0, 0.2984], ["Ni", "8i", 0.2268, 0, 0], ["B", "16l", 0.2248, 0.3884, 0], ["B", "16m", 0.2338, 0.2338, 0.1525]], "relaxed_in": "r²SCAN", "starting_structure": "a calculated one from the Materials Project"}, "values": {"magnetic_order": "none", "kind_of_order_is_decided_in_this_method": true, "net_moment_μB_per_formula_unit": 0.0}, "ground_state": {"method": "r²SCAN", "program": "dft", "energy_above_hull_meV_per_atom": 0}}